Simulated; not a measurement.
{"step": "Ti(CH3)Cl3* → TiCl3* + CH3*", "face": "C54-TiSi₂(131)", "about": "Part of a network of reactions for the thermal atomic layer deposition of TiSi2 on itself. The slab was cut from the crystal at rev-vdW-DF2's lattice (a = 4.805, b = 8.267, c = 8.541 Å), and is 7.5 Å thick, with its lowest 50% of atoms held and Si and Ti outermost. In rev-vdW-DF2 its surface energy is 10% above that of the lowest face that was tried, (111), at chemical potentials midway between those of the film's equilibria with its two neighbouring solids. In rev-vdW-DF2's tests of this slab with Cl, CO and an adatom, a finer k-mesh than the energies' moved an energy of adsorption by up to 0.01 eV (0.8%), a wider cell (where the site was the same) by 0.008 eV (0.5%), and more held layers by 0.01 eV (0.7%), where the percentages are of those energies' mean size. By rev-vdW-DF2's static energies this ending would take up more Si even at the film's Si-poor limit, so a lone fragment here binds to a face that would probably be partly covered. The film is taken to be this form of the crystal, though it may grow in another, or be amorphous.", "method": "Plane-wave PAW DFT in our DFT code. rev-vdW-DF2 made the structures and vibrations, from starts that learned potentials proposed, and r²SCAN+rVV10, optB88-vdW and RPBE are single points on those structures. optB88-vdW is close kin to rev-vdW-DF2, so their agreement shows little, and RPBE has no dispersion, so it binds large fragments too weakly. A star marks what is adsorbed. Each fragment is alone in its cell on a clean face, where a film that grows is crowded and rough. Energies are electronic, with no zero-point energy unless they say so. The slab is Ti24Si48, with its lowest 36 atoms held, in a cell of 1.11 nm² by 25 Å, with a dipole correction. Its k-mesh is 2×2 shifted for structures and 3×3 shifted for energies, which are extrapolated from a Gaussian smearing of 0.2 eV. Each energy had a search for lower electronic states. rev-vdW-DF2's also tested for a magnet, and the other methods have spin only where it found one. Wavenumbers are with the slab held still, so by the reduced mass the stretch of a bond to one of its atoms is too low, by up to about half where that atom is much the lighter. Reactants and products are each at their lowest found, and apart, from runs that aren't among those timed here. For a metal complex that any cycle doses, a whole silane, H2, O2, O3 and N2O, that is only among the forms in which it lands from the gas. Free molecules and solids were relaxed in rev-vdW-DF2 too, in cells and meshes of their own, and each method has one cutoff for them and the slab. Atoms count as bonded within 1.22 times the sum of their covalent radii plus 0.1 Å, and hollows of different stacking aren't told apart.", "search": "The learned potential PET-MAD began 18 scans and 40 guesses with the bonds half made, and refined the lowest, which it also tried at 24 other places. Another learned potential climbed from 32 copies of the lowest tops. DFT tried 3 of the lowest paths, and a lower one may exist. Moves between sites and conformers are taken to be faster than the step. One calculator jumped between all these structures, which is the likely cause of any warning on its trajectory's energy.", "known_errors": ["Against 15 barriers of small molecules on Ru, Rh, Ir and NiAl, derived from measurements (three are those of functionals that match molecular beams, one of them RPBE), the mean absolute error was 0.41 eV (46% of the mean size) in rev-vdW-DF2, 0.50 (55%) in r²SCAN+rVV10, 0.35 (39%) in optB88-vdW and 0.16 (18%) in RPBE. On average rev-vdW-DF2 put the 7 from the gas 0.56 eV (77%) too low, the 5 splittings on the surface 0.29 eV (31%) too low and the 3 recombinations 0.28 eV (22%) too high. In rev-vdW-DF2, 29 differences between them of over 0.2 eV (0.87 on average) were 58% off, and 86% had the right sign. So rev-vdW-DF2 missed our pass mark (0.2 eV and 25%, with differences under 50% off and 85% right in sign). RPBE met it. Trends between faces are barely tested. No measured case had a halogen, a precursor or a large ligand, or was on Mo or a silicide.", "In all 26 whole reactions that were checked against tabulated enthalpies (of metal halides, carbonyls and RuO₄), all four methods put the way from the gaseous precursor to the film too far uphill, by a mean 1.6 to 1.9 eV a molecule (47% to 57% of the mean size). Their spread doesn't show this error, and how it's shared among the steps is unknown.", "A random 162 steps were searched again on PET-MAD alone, about three times as hard and from another seed. In rev-vdW-DF2 its top was over 0.1 eV lower (about 14% of a typical barrier) in 24, and that much higher in 11. Only 10 of the lower ones were converged saddles that lead to the products, and those were at most 0.5 eV lower.", "As a test of the program alone, VASP made r²SCAN+rVV10 single points on the same structures for 1099 steps of smaller fragments without spin. Its barriers differed from our DFT code's by a mean 0.004 eV (0.6% of their mean size), and by at most 0.03."], "outcome": "On the lowest proposed path DFT found no saddle, and its start relaxed straight to the products. The top is no stationary point: DFT relaxed it with its reacting coordinates held where PET-MAD's path was highest, and with springs on any other bond within the adsorbate that was about to part.", "reaction_energy_eV": {"rev-vdW-DF2": -0.87, "r²SCAN+rVV10": -1.03, "optB88-vdW": -0.91, "RPBE": -1.11, "range": "0.24 eV, 24% of their mean size (0.16 eV without RPBE)", "signs": "agree"}, "in_rev-vdW-DF2": {"apart": {"Ti(CH3)Cl3*": "Ti to 3 Si and 2 Ti; C to 1 Ti; Cl to 1 Ti; Cl to 2 Ti", "TiCl3*": "Ti to 3 Si and 2 Ti; Cl to 1 Ti (×2)", "CH3*": "C to 1 Si"}, "along_the_path": {"top": {"eV_against_the_top_on_the_structures_mesh": 0.0, "parting_Ti1–C2_Å": 2.84, "bonded": "Ti to 2 Si and 3 Ti; C to 1 Si; Cl to 1 Ti (×3)"}, "after": {"eV_against_the_top_on_the_structures_mesh": -0.03, "parting_Ti1–C2_Å": 3.04, "bonded": "Ti to 2 Si and 3 Ti; C to 1 Si and 1 Ti; Cl to 1 Ti (×3)"}}, "at_the_top": {"bonds_to_the_slab_Å": {"Ti1–Si(s)": [2.49, 2.54], "Ti1–Ti(s)": [3.0, 3.12, 3.16], "C2–Si(s)": [1.98], "Cl6–Ti(s)": [2.41], "Cl7–Ti(s)": [2.61], "Cl8–Ti(s)": [2.42]}, "own_bonds_Å": {"C2–H3": 1.11, "C2–H4": 1.12, "C2–H5": 1.1, "Ti1–Cl6": 2.39, "Ti1–Cl7": 2.35, "Ti1–Cl8": 2.4}, "bader_charge_e": -1.18, "bader_charges_e": {"Ti1": 1.41, "C2": -0.67, "H3": -0.01, "H4": -0.0, "H5": 0.04, "Cl6": -0.64, "Cl7": -0.65, "Cl8": -0.66}, "work_function_eV": {"clean": 4.38, "with_it": 4.42}, "d_band_centre_of_the_bonded_atoms_when_clean_eV": 1.04, "largest_move_of_a_slab_atom_Å": 0.24, "wavenumbers_cm-1": "68 74 91 107 122 157 163 196 206 212 225 288 307 320 345 439 670 696 1241 1343 1360 2781 2841 2977", "structure_Å": "Ti1 0.00 0.00 1.65; C2 -0.28 -2.83 1.69; H3 -0.43 -2.16 2.56; H4 -1.19 -3.48 1.74; H5 0.61 -3.43 1.91; Cl6 0.60 2.20 2.37; Cl7 2.19 -0.72 2.09; Cl8 -2.28 -0.20 2.38; Si(s) -0.48 0.63 -0.71; Ti(s) 2.04 -0.47 -0.50; Ti(s) 1.08 2.48 0.02; Ti(s) -2.58 -0.65 0.02; Si(s) -0.08 -1.89 -0.04"}}, "notes": ["Another path has a saddle in rev-vdW-DF2, at +0.48 eV from this top.", "In rev-vdW-DF2, r²SCAN+rVV10, optB88-vdW, RPBE the top lies below the reactants or the products, so the barrier is at least the rise to the higher of those."], "doubts": ["Some of these results are doubtful; see the notes after them."], "notes_on_the_results": {"doubts": ["On PET-MAD the molecule broke as it landed in 24 of 112 tries, so it probably also has a faster way to split than this one."]}, "run_times": ["a search for a fragment's poses with the learned potential PET-MAD (80 atoms): 1,080 s on 16 vCPUs (AMD EPYC).", "a search for a step's saddles with the learned potential PET-MAD (80 atoms): 933 s on 16 vCPUs (Intel Xeon).", "rev-vdW-DF2 search for a saddle and its ends in our DFT code, with the learned potential PET-MAD choosing the steps, 2 runs (80 atoms): 330 to 594 s each on 16 vCPUs (AMD EPYC, Intel Xeon).", "rev-vdW-DF2 relaxation of a slab in our DFT code (72 atoms): 31 s on 16 vCPUs (AMD EPYC).", "rev-vdW-DF2 single point on a slab in our DFT code, with a search for lower electronic states, 3 runs (72 to 80 atoms): 14 to 344 s each on 16 vCPUs (AMD EPYC).", "r²SCAN+rVV10 single point on a slab in our DFT code, with a search for lower electronic states, 2 runs (72 to 80 atoms): 104 s each on 16 vCPUs (AMD EPYC).", "optB88-vdW single point on a slab in our DFT code, with a search for lower electronic states, 2 runs (72 to 80 atoms): 31 to 59 s each on 16 vCPUs (AMD EPYC).", "RPBE single point on a slab in our DFT code, with a search for lower electronic states, 2 runs (72 to 80 atoms): 30 to 40 s each on 16 vCPUs (AMD EPYC, Intel Xeon).", "searches for saddles and their ends with a learned potential, and not DFT (80 atoms): 42 s on one shared H100.", "rev-vdW-DF2 force constants of an adsorbate by finite differences in our DFT code, 2 runs (80 atoms): 337 to 874 s each on 16 vCPUs (AMD EPYC, Intel Xeon)."]}